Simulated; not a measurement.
{"formula": "MgTaSn", "space_group": "P4/nmm", "property": "Mössbauer parameters", "of": {"nucleus": "119Sn"}, "method": {"name": "r²SCAN", "program": "dft", "known_error": "In our tests its isomer shifts missed 27 measured ones by 0.12 mm/s on average, and its splittings were typically a quarter off, and too large for tin(II)."}, "notes": ["The parameters are for atoms at rest. Velocities are for the γ ray of 23.87 keV. The splitting has the sign of eQVzz, for the excited level's tabulated quadrupole moment Q of −132 mb (Stone, IAEA, INDC(NDS)-0833, 2021).", "The isomer shift is against CaSnO₃ or SnO₂, from the density at the nucleus by a straight line that is fitted to the measured shifts of 27 sites. How well it ranks similar crystals hasn't been tested.", "Spin–orbit coupling is left out, which can move the gradients at and beside Ta and Sn. In our tests it moved some heavy elements' by next to nothing, and Bi's in Bi₂Se₃ by over half.", "The remaining notes are on the crystal's structure and ground state.", "r²SCAN puts grey tin, the reference for Sn, about 0.1 eV per atom too far below white tin, the metal (against the real difference in Mehl et al., arXiv:2010.07168). So a metal's formation energy can be about 0.1 eV too high for each Sn atom, as our fit to measured intermetallics also finds, with a wide scatter. That changes its energy above the hull only where elemental Sn is a competing phase."], "values": {"sites": {"Sn": {"isomer_shift_mm_per_s": 1.73, "quadrupole_splitting_mm_per_s": 0.45, "Vzz_1e21_V_per_m2": -5.4, "asymmetry": 0, "Vzz_axis": "along c (towards a neighbouring Mg)"}}}, "structure": {"origin_choice": 2, "cell": {"a": 4.145, "c": 7.336}, "sites": [["Mg", "2c", 0.25, 0.25, 0.3209], ["Ta", "2a", 0.75, 0.25, 0], ["Sn", "2c", 0.25, 0.25, 0.7174]], "relaxed_in": "r²SCAN", "starting_structure": "a calculated one from the Alexandria database"}, "ground_state": {"method": "r²SCAN", "program": "dft", "energy_above_hull_meV_per_atom": 49, "magnetic_order": "none"}, "notes_on_the_results": {"notes": ["By Löwdin's projections, Sn's valence shell holds 1.55 s and 3.62 p electrons, of which the p orbital along the axis of Vzz holds 1.27 electrons, and the two across it 1.18 each on average. These counts move charge from anions to cations, so they compare only between sites with like neighbours, and to about 0.03 electron. In our tests an imbalance of under 0.2 electron followed the gradient poorly. In a few test crystals an s electron was worth about +3.6 mm/s of shift, and a p electron −0.4."]}, "run_times": {"this_property": ["r²SCAN single point with electric field gradients (6 atoms, 3,150 k-points): 10 s on 16 vCPUs (AMD EPYC).", "r²SCAN single point with electric field gradients (6 atoms, 1,452 k-points): 16 s on 4 vCPUs (AMD EPYC).", "r²SCAN single point (6 atoms, 720 k-points): 18 s on 4 vCPUs (AMD EPYC).", "Together these used 4.9 vCPU-minutes."]}}